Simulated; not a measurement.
{"formula": "MnMoO3(SeO3)·H2O", "space_group": "P-1", "property": "magnetic ordering temperature, exchange couplings and magnons", "method": {"name": "r²SCAN+U (U = 1.7 eV on Mn and 2.7 eV on Mo) fit to collinear orders' energies, with a classical Monte Carlo", "program": "The DFT code and UppASD 6.0.2", "known_error": "On oxides and fluorides with a U it was mostly too low, and came within a quarter of the measured ordering temperature for 7 of 9 in our first test but only 1 of 11 in a second, where it gave 0.1 to 2 times the measured one, and it was far too high for a ferromagnetic iodide."}, "notes": ["These values belong to the calculated collinear order, which may well not be the real one, and another order would have others.", "The couplings are from the energies of collinear orders, with the relaxed crystal held. 22 runs were made, in cells of up to 48 atoms. The k-meshes have 16 to 40 points.", "The model leaves out anisotropy, which can hold a collinear order against a small gain.", "The Curie–Weiss temperature is much rougher than an ordering temperature, and can have the wrong sign where couplings compete.", "A coupling's neighbours are the number of such pairs that an atom of its first site has, on average.", "With the same couplings, quantum spins S would have mean-field and Curie–Weiss temperatures (S + 1)/S times as large as these classical ones.", "With a U the couplings and magnons may still be too strong. Classical spins order too low, which can hide that in the temperature.", "An element's sites are numbered as they come in the structure.", "The remaining notes are on the crystal's structure and ground state.", "In our tests on oxides of divalent Mn or Ni, the gap in r²SCAN with a U was mostly too narrow, by up to 1.8 eV.", "r²SCAN+U can choose the wrong magnetic order, or give one to a crystal that really has none."], "caution": "Some of these results are doubtful; see the notes after them.", "values": {"curie_temperature_K": null, "mean_field_temperature_K": null, "curie_weiss_temperature_K": -11, "model_keeps_the_order": false, "magnon_bandwidth_meV": null, "mean_spins_with_what_they_induce_μB": {"Mn1": 5.0, "Mn2": 5.0}, "chief_couplings": [{"pair": "Mn1–Mn1", "distance_Å": 5.01, "neighbours": 2, "spins": "parallel", "J_meV": -0.08}, {"pair": "Mn1–Mn1", "distance_Å": 6.9, "neighbours": 2, "spins": "parallel", "J_meV": -0.04}, {"pair": "Mn2–Mn2", "distance_Å": 5.01, "neighbours": 2, "spins": "parallel", "J_meV": -0.41}, {"pair": "Mn2–Mn2", "distance_Å": 6.9, "neighbours": 2, "spins": "parallel", "J_meV": -0.65}, {"pair": "Mn1–Mn2", "distance_Å": 5.35, "neighbours": 2, "spins": "opposed", "J_meV": 0.04}, {"pair": "Mn1–Mn2", "distance_Å": 6.01, "neighbours": 2, "spins": "opposed", "J_meV": -0.04}, {"pair": "Mn1–Mn2", "distance_Å": 6.5, "neighbours": 2, "spins": "opposed", "J_meV": -0.64}, {"pair": "Mn1–Mn2", "distance_Å": 6.77, "neighbours": 2, "spins": "opposed", "J_meV": -0.22}]}, "structure": {"cell": {"a": 5.012, "b": 6.766, "c": 9.058, "alpha": 91.84, "beta": 96.97, "gamma": 110.09}, "sites": [["Mn", "1a", 0, 0, 0], ["Mn", "1h", 0.5, 0.5, 0.5], ["Mo", "2i", 0.2049, 0.9072, 0.6034], ["H", "2i", 0.398, 0.3775, 0.1343], ["H", "2i", 0.4563, 0.7262, 0.9838], ["Se", "2i", 0.1474, 0.6909, 0.2444], ["O", "2i", 0.1462, 0.9682, 0.7804], ["O", "2i", 0.1574, 0.1873, 0.5086], ["O", "2i", 0.223, 0.7866, 0.0816], ["O", "2i", 0.2637, 0.668, 0.6084], ["O", "2i", 0.3386, 0.5322, 0.276], ["O", "2i", 0.3662, 0.2705, 0.0527], ["O", "2i", 0.3723, 0.9116, 0.3756]], "relaxed_in": "r²SCAN+U (U = 1.7 eV on Mn and 2.7 eV on Mo)", "starting_structure": "a calculated one from the Materials Project"}, "ground_state": {"method": "r²SCAN+U", "program": "dft", "energy_above_hull_meV_per_atom": 0, "magnetic_order": "ferrimagnetic"}, "notes_on_the_results": {"notes": ["They are fitted to E = −Σ J e·e over pairs of unit vectors, so a positive J favours parallel spins. There are 12 couplings, out to 9.1 Å, which take in those of longer bonds. Of the couplings, 4 are too small to tell from none, and taken as none. The fit has no separate term for 2 bonds within that reach. The fit misses the energies by 0.00 meV per spin, where those energies span 2.4 meV per spin. One of the orders lies 0.67 meV per spin below the calculated order.", "All of one atom's couplings add up to: Mn1 +1.50, Mn2 −0.41 meV. In such a sum each counts as positive where it favours this order. In the model, parallel spins lie 1.7 meV per spin above this order, with the structure held.", "Cooled in UppASD, the model ends in a spiral or canted state, 0.98 meV per spin below this order. That gain is 78.4% of the cooled state's energy. In that state the Mn2–Mn2 pairs at 5.01 Å that are parallel in this order have a mean cosine of −0.35, and the Mn2–Mn2 pairs at 6.90 Å that are parallel in this order have a mean cosine of −0.97.", "In a classical Monte Carlo (UppASD) the cooled state orders at 6.4 K, against 10 K in mean field. Since that state isn't the collinear order that was calculated, neither of its temperatures is given as a value.", "The remaining notes are on the crystal's structure and ground state.", "Its opposed Mn moments are equal, as in an antiferromagnet, and it counts as ferrimagnetic only because no symmetry relates their sites."]}, "run_times": {"this_property": ["r²SCAN+U single point, 22 runs (spin-polarised): from 11 s (24 atoms, 40 k-points) to 52 s (48 atoms, 24 k-points) on 16 vCPUs (AMD EPYC), summing to 8.5 min.", "UppASD, classical Heisenberg Monte Carlo temperature scan with the model's ground state (2 spins and 12 couplings per cell, supercells of some thousands of spins): 37 s on 16 vCPUs (AMD EPYC).", "Together these used 2.4 vCPU-hours."]}}